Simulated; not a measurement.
{"conductor": "Cu (fcc)", "boundary": "Σ3 (112)[1-10] symmetric tilt boundary", "disorientation_deg": 60.0, "guest": "Mo", "series": ["The resistance that guests add to the Σ3 (112)[1-10] symmetric tilt boundary of Cu (fcc)", "The resistance that Mo adds to conductors' grain boundaries"], "method": "Landauer transmission at zero bias between two semi-infinite perfect crystals, from plane-wave PAW DFT in our DFT code, in r²SCAN, PBEsol and LAK (the meta-GGA of Lebeda, Aschebrock and Kümmel), all on one structure. The junction's potential comes from a slab of 79 atoms, with about 15 Å or more of each crystal, k-points that span 38 Å or more, a Gaussian smearing of 0.1 eV and no search for lower electronic states. Each crystal's potential comes from a bulk run of its own. The plane waves fade out smoothly around 450 eV in r²SCAN, 360 eV in PBEsol and 570 eV in LAK. The conductance per area, G, is averaged over the electrons' energies at 300 K, with the atoms at rest, and is summed over 1,252 inequivalent k-points in r²SCAN, which the program refined. With G₁ and G₂ the perfect crystals' ballistic conductances, the specific resistance is 1/G − (1/G₁ + 1/G₂)/2, a formula that takes the arriving electrons' directions to be randomised. 1 fΩ m² is 10⁻¹⁵ Ω m². Those sizes and methods are of the cell with 6.39 guests per nm². The clean boundary has the same cutoffs, in its own repeat.", "structure_found_by": "The clean boundary is flat, ordered and at 0 K. 1,000 trials on interatomic potentials, ranked by the learned potential PET-MAD, proposed its forms. r²SCAN relaxed the best in a periodic bicrystal, whose boundaries are about 21 Å apart, and this is the lowest that ended soundly, or the simplest that ties with it. It was then set between two perfect crystals at r²SCAN's lattice, which were held at the offset of that bicrystal's grains, and r²SCAN relaxed the 27 Å between them again, in a slab with about 7 Å or more of each. At 1.6 guests per nm², a learned potential proposed the guest's sites, r²SCAN relaxed 7 of them, and the lowest sound one was taken. Each denser cell starts from that site in a smaller repeat, with no new search, so it needn't be the lowest form at its coverage, and whether it would form wasn't calculated. Every cell was relaxed as a bicrystal with guests at one of its two boundaries, whose grains could part and slide, and then between perfect crystals as the clean one was. The guests are an ordered array, and not a random one. Their moments are all parallel, and a cell that lost them in its first relaxation goes on without spin. Each spin's own resistance is what it would have alone, so those two don't combine into the total.", "tests": "On 15 ordered grain boundaries in 11 conductors, 25 Å of each crystal in the slab changed the resistance by at most 0.5%. Relaxing a region about 10 Å thicker around each of those boundaries changed its resistance by at most 2%. As a second code, SIESTA with TBtrans repeated 200 of our smaller ordered boundaries in PBEsol, on the same structures and by the same formula. Of those, 95 had a guest, and 183 were drawn at random. It gave no result on 2 more. Our DFT code's whole resistance differed from SIESTA's by a median 1.3%, and by at most 20%. In seven null tests, in which the guest was the host's own atom in a shaken supercell, the resistance came within 1.5% of the clean boundary's, and our margin for a real change is twice that. Without the refined run, what the guests add in the main method moved by a median 0.2% of the clean boundary's resistance, and by at most 3%, in 51 cells of 19 cases. A null test at copper's coherent twin was then 3.6% off, so without that run the margin is 7% at a boundary that reflects under a tenth.", "lab_check": "We found no usable measurement of what a known amount of an impurity adds to a boundary's resistance. On elemental metals' clean boundaries this method missed its lab check, as in earlier studies, since real polycrystals resisted up to several times as much.", "the_dilute_site": {"about": "In r²SCAN, PBEsol and RPBE, on r²SCAN's structures, scaled to each method's lattice, at a fixed length and at 0 K. A negative energy favours the boundary over the guest's lowest site in the bulk. In 20 tests, twice the area moved such an energy by about 0.04 eV on average (3 to 6% of the mean size), and by 0.2 eV at most. The lab check above isn't of these energies.", "sort": "in place of Cu", "distance_from_the_boundary's_plane_A": 1.55, "segregation_energy_eV": {"r²SCAN": -0.22, "PBEsol": -0.22, "RPBE": -0.15}}, "by_coverage": [{"guests_per_nm2": 1.6, "guests'_spacing_along_their_rows_and_between_those_A": [8.0, 7.8], "doubts": ["What a magnetic guest adds has differed up to tenfold between our functionals, and the main one needn't be the best. Outside MoSi2, our only test of such guests is that leaving out the refined run moved six by about 1% of the clean boundary's resistance, or less.", "Some of these results are doubtful; see the notes after them."], "results": {"r²SCAN": {"specific_resistance_fOhm_m2": 0.555, "conductance_per_fOhm_m2": 0.6928, "perfect_crystal's_ballistic_conductance_per_fOhm_m2": 1.13, "percent_of_channels_reflected": 38.4, "specific_resistance_by_spin_fOhm_m2": {"up": 1.04, "down": 1.18}, "program's_estimate_of_the_k_sum's_error_in_the_conductance_percent": 0.7}, "PBEsol": {"specific_resistance_fOhm_m2": 0.657, "conductance_per_fOhm_m2": 0.6473, "perfect_crystal's_ballistic_conductance_per_fOhm_m2": 1.13, "percent_of_channels_reflected": 42.5, "specific_resistance_by_spin_fOhm_m2": {"up": 1.31, "down": 1.31}, "program's_estimate_of_the_k_sum's_error_in_the_conductance_percent": 0.7}, "LDA": {"specific_resistance_fOhm_m2": 0.653, "conductance_per_fOhm_m2": 0.6493, "perfect_crystal's_ballistic_conductance_per_fOhm_m2": 1.13, "percent_of_channels_reflected": 42.4, "specific_resistance_by_spin_fOhm_m2": {"up": 1.31, "down": 1.31}, "program's_estimate_of_the_k_sum's_error_in_the_conductance_percent": 0.6}}, "clean_boundary's_specific_resistance_fOhm_m2": {"r²SCAN": 0.105, "PBEsol": 0.104, "LDA": 0.101}, "added_resistance_fOhm_m2": {"r²SCAN": 0.45, "PBEsol": 0.553, "LDA": 0.552}, "added_as_percent_of_the_clean": {"r²SCAN": 429, "PBEsol": 532, "LDA": 545}, "in_r²SCAN": {"guest's_neighbours_within_1.25_times_its_shortest_bonds_A": {"Cu": [2.56, 2.56, 2.56, 2.56, 2.62, 2.62, 2.65, 2.65, 2.67, 2.68, 2.68, 2.76, 2.76]}, "widening_over_the_clean_boundary_A": 0.04, "grains'_slide_from_the_start_A": 0.01, "largest_change_in_a_distance_under_3.5_A_from_the_start_A": 0.03, "guest's_Bader_charge_e": 0.58}, "guest's_moment_muB": {"r²SCAN": 0.94, "PBEsol": 0.0, "LDA": 0.0}, "notes_on_the_results": {"doubts": ["The methods' moments on the guest differ by over half."]}}, {"guests_per_nm2": 3.19, "guests'_spacing_along_their_rows_and_between_those_A": [5.1, 6.2], "doubts": ["What a magnetic guest adds has differed up to tenfold between our functionals, and the main one needn't be the best. Outside MoSi2, our only test of such guests is that leaving out the refined run moved six by about 1% of the clean boundary's resistance, or less.", "Some of these results are doubtful; see the notes after them."], "results": {"r²SCAN": {"specific_resistance_fOhm_m2": 1.05, "conductance_per_fOhm_m2": 0.5151, "perfect_crystal's_ballistic_conductance_per_fOhm_m2": 1.13, "percent_of_channels_reflected": 54.3, "specific_resistance_by_spin_fOhm_m2": {"up": 2.22, "down": 2.01}, "program's_estimate_of_the_k_sum's_error_in_the_conductance_percent": 0.8}, "PBEsol": {"specific_resistance_fOhm_m2": 1.1, "conductance_per_fOhm_m2": 0.503, "perfect_crystal's_ballistic_conductance_per_fOhm_m2": 1.13, "percent_of_channels_reflected": 55.4, "specific_resistance_by_spin_fOhm_m2": {"up": 2.2, "down": 2.2}, "program's_estimate_of_the_k_sum's_error_in_the_conductance_percent": 0.8}, "LDA": {"specific_resistance_fOhm_m2": 1.1, "conductance_per_fOhm_m2": 0.5038, "perfect_crystal's_ballistic_conductance_per_fOhm_m2": 1.13, "percent_of_channels_reflected": 55.4, "specific_resistance_by_spin_fOhm_m2": {"up": 2.2, "down": 2.2}, "program's_estimate_of_the_k_sum's_error_in_the_conductance_percent": 0.9}}, "clean_boundary's_specific_resistance_fOhm_m2": {"r²SCAN": 0.105, "PBEsol": 0.104, "LDA": 0.101}, "added_resistance_fOhm_m2": {"r²SCAN": 0.949, "PBEsol": 0.998, "LDA": 0.999}, "added_as_percent_of_the_clean": {"r²SCAN": 904, "PBEsol": 960, "LDA": 988}, "in_r²SCAN": {"guest's_neighbours_within_1.25_times_its_shortest_bonds_A": {"Cu": [2.53, 2.53, 2.55, 2.55, 2.62, 2.62, 2.63, 2.63, 2.63, 2.68, 2.68, 2.79, 2.79]}, "widening_over_the_clean_boundary_A": 0.09, "grains'_slide_from_the_start_A": 0.17, "largest_change_in_a_distance_under_3.5_A_from_the_start_A": 0.24, "guest's_Bader_charge_e": 0.56}, "guest's_moment_muB": {"r²SCAN": 0.6, "PBEsol": 0.0, "LDA": 0.0}, "notes_on_the_results": {"doubts": ["The methods' moments on the guest differ by over half."]}}, {"guests_per_nm2": 6.39, "guests'_spacing_along_their_rows_and_between_those_A": [2.5, 6.2], "doubts": ["Some of these results are doubtful; see the notes after them."], "results": {"r²SCAN": {"specific_resistance_fOhm_m2": 0.965, "conductance_per_fOhm_m2": 0.5401, "perfect_crystal's_ballistic_conductance_per_fOhm_m2": 1.13, "percent_of_channels_reflected": 52.1, "program's_estimate_of_the_k_sum's_error_in_the_conductance_percent": 0.6}, "PBEsol": {"specific_resistance_fOhm_m2": 0.953, "conductance_per_fOhm_m2": 0.5439, "perfect_crystal's_ballistic_conductance_per_fOhm_m2": 1.13, "percent_of_channels_reflected": 51.8, "program's_estimate_of_the_k_sum's_error_in_the_conductance_percent": 0.6}, "LAK": {"specific_resistance_fOhm_m2": 0.972, "conductance_per_fOhm_m2": 0.5375, "perfect_crystal's_ballistic_conductance_per_fOhm_m2": 1.13, "percent_of_channels_reflected": 52.2, "program's_estimate_of_the_k_sum's_error_in_the_conductance_percent": 0.6}}, "clean_boundary's_specific_resistance_fOhm_m2": {"r²SCAN": 0.105, "PBEsol": 0.104, "LAK": 0.109}, "added_resistance_fOhm_m2": {"r²SCAN": 0.86, "PBEsol": 0.849, "LAK": 0.863}, "added_as_percent_of_the_clean": {"r²SCAN": 819, "PBEsol": 816, "LAK": 791}, "agreement": "All 3 methods with a value have it raise the resistance, by 791% to 819%.", "in_r²SCAN": {"guest's_neighbours_within_1.25_times_its_shortest_bonds_A": {"Mo": [2.53, 2.53], "Cu": [2.61, 2.61, 2.63, 2.63, 2.66, 2.66, 2.66, 2.74, 2.74, 2.81, 2.81]}, "widening_over_the_clean_boundary_A": 0.17, "grains'_slide_from_the_start_A": 0.2, "largest_change_in_a_distance_under_3.5_A_from_the_start_A": 0.22, "guest's_Bader_charge_e": 0.46}, "notes_on_the_results": {"doubts": ["In r²SCAN and PBEsol and LAK this cell or the clean one lacks the second, refined self-consistent run, so their difference is less sure."]}}], "the_boundary": {"about": "In r²SCAN, for the clean boundary in the periodic bicrystal. A bond joins atoms within 3.05 Å. An atom is disturbed if its neighbours lie, as a root mean square, over a tenth of the shortest bond from their places in either grain.", "lattice_constants_A": [3.576, 3.576, 3.576], "energy_J_m2": 0.663, "excess_volume_A3_per_A2": 0.1, "repeat's_area_A2": 15.7, "the_boundary's_plane_is": "no mirror or glide plane", "disturbed_atoms_per_nm2": 57.5, "net_bonds_missing_per_nm2": 6.4, "shortest_distances_A": {"bicrystal": {"Cu–Cu": 2.41}, "bulk": {"Cu–Cu": 2.53}}}, "structure_at_6.39_guests_per_nm2": {"guest's_place_among_the_atoms_between_counted_from_0": 16, "repeat_in_the_plane_A": [[2.5284, 0.0, 0.0], [0.0, 6.1932, 0.0]], "lower_crystal": {"fills_the_heights_below_A": 7.463, "vectors_A": [[-2.5284, 0.0, 0.0], [0.0, -6.1932, 0.0], [1.2642, -2.0644, 0.7299]], "atoms_A": [["Cu", -0.001, 2.55, 10.747]]}, "atoms_between_A": [["Cu", -0.001, 4.616, 7.828], ["Cu", 1.263, 2.552, 8.557], ["Cu", -0.001, 0.488, 9.285], ["Cu", 1.263, 4.616, 10.018], ["Cu", -0.001, 2.551, 10.744], ["Cu", 1.263, 0.488, 11.474], ["Cu", -0.001, 4.616, 12.207], ["Cu", 1.263, 2.552, 12.934], ["Cu", -0.002, 0.487, 13.664], ["Cu", 1.263, 4.613, 14.392], ["Cu", -0.002, 2.55, 15.129], ["Cu", 1.263, 0.491, 15.857], ["Cu", -0.002, 4.617, 16.566], ["Cu", 1.263, 2.551, 17.342], ["Cu", -0.002, 0.483, 18.048], ["Cu", 1.263, 4.603, 18.74], ["Mo", -0.002, 2.506, 19.772], ["Cu", 1.262, 0.28, 20.265], ["Cu", 1.263, 4.26, 21.276], ["Cu", 1.263, 2.002, 22.235], ["Cu", -0.002, 6.113, 22.363], ["Cu", -0.002, 3.812, 23.419], ["Cu", 1.263, 5.729, 24.383], ["Cu", -0.002, 1.63, 24.595], ["Cu", 1.263, 3.565, 25.603], ["Cu", -0.002, 5.599, 26.449], ["Cu", 1.263, 1.472, 26.929], ["Cu", -0.002, 3.493, 27.788], ["Cu", 1.263, 5.564, 28.561], ["Cu", -0.002, 1.431, 29.186], ["Cu", 1.263, 3.483, 29.973], ["Cu", -0.002, 5.554, 30.717], ["Cu", 1.263, 1.422, 31.405], ["Cu", -0.002, 3.482, 32.157], ["Cu", 1.263, 5.55, 32.892], ["Cu", -0.002, 1.418, 33.604], ["Cu", 1.263, 3.478, 34.343]], "upper_crystal": {"fills_the_heights_above_A": 34.707, "vectors_A": [[2.5284, 0.0, 0.0], [0.0, 6.1932, 0.0], [-1.2642, 2.0644, 0.7299]], "atoms_A": [["Cu", -0.002, 3.479, 32.152]]}}, "run_times": ["r²SCAN relaxation between two leads, in our DFT code (57 atoms): 13 s on one H200.", "r²SCAN relaxation of a bicrystal and its third vector, in our DFT code, in which at least one calculation stopped for want of memory: 498 s on 32 vCPUs (Intel Xeon).", "r²SCAN relaxation of a bicrystal and its third vector, in our DFT code (232 atoms): 64 s on one H100.", "r²SCAN relaxation of a bicrystal and its third vector, in our DFT code, 4 runs (58 to 232 atoms): 184 to 1,071 s each on 32 vCPUs (AMD EPYC, Intel Xeon).", "r²SCAN relaxation between two leads, in our DFT code, 2 runs (114 to 228 atoms): 31 to 62 s each on one H100.", "r²SCAN transmission in our DFT code, 3 runs (79 to 316 atoms): 62 to 390 s each on one H100.", "PBEsol transmission in our DFT code, 4 runs (79 to 316 atoms): 57 to 372 s each on one H100.", "LDA transmission in our DFT code, 3 runs (79 to 316 atoms): 48 to 378 s each on one H100.", "r²SCAN transmission in our DFT code (79 atoms): 612 s on 32 vCPUs (AMD EPYC 9755).", "r²SCAN relaxation of a bicrystal and its third vector, in our DFT code (58 atoms): 71 s on 16 vCPUs (AMD EPYC).", "r²SCAN relaxation between two leads, in our DFT code (57 atoms): 96 s on 32 vCPUs (AMD EPYC 9755).", "LAK transmission in our DFT code (79 atoms): 69 s on one H100.", "LAK transmission in our DFT code (79 atoms): 373 s on 32 vCPUs (AMD EPYC)."]}